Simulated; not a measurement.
{"formula": "Cs3Te2S", "space_group": "P-62m", "property": "orbital make-up of the electronic states", "method": {"name": "r²SCAN+rVV10, with Löwdin's projections of the states", "program": "our DFT code", "known_error": "In our tests on 61 crystals, our DFT code and VASP agreed within 0.05 eV on a centre and 1 point on a share nine times in ten, but another choice of orbitals often changes a share by 10 to 60% of itself, and typically moves a centre by 0.1 eV, or by 0.3 for an early metal's d and 0.7 for a metal's p."}, "notes": ["Our DFT code projects the states on free atoms' orbitals, made orthogonal by Löwdin's method, and our own script averages over energy, so counts and shares are approximate.", "A shell's centre is the mean energy of the middle 80% of its filled states, over all its element's atoms, and its marks are the means around their 10% and 90% points. Its count includes its share of the bonds, so a formally empty shell has one too.", "Energies are from the valence-band top, and states are counted down to −17 eV. A shell may have gaps between its marks, so its centre is a mean and needn't be a level. Weight in a distant band can pull a mark far out, and the centre too.", "The shares of the highest filled and the lowest empty state are means over any states that are degenerate with them. Those within 0.3 eV can differ, since a flatter band nearby can outweigh that state.", "The rest of the states lies in shells that aren't named, such as most elements' outer s, or in no orbital, as between the atoms. Most metals' empty p shells aren't projected on, so their neighbours' counts and shares take in part of that weight.", "The empty d shell of Cs isn't projected on, so the other atoms' shares take in part of that weight.", "These states are calculated without spin–orbit coupling, which would split Cs 5p and Te 5p.", "The remaining notes are on the crystal's structure and ground state.", "Without spin–orbit coupling, a narrow gap in r²SCAN+rVV10 of a compound of Sb, Te, Hg or Tl can be too wide as well as too narrow.", "With spin–orbit coupling a gap in r²SCAN+rVV10 is usually too narrow, so it needn't be nearer the real one than the gap without."], "values": {"filled_shells": {"Cs 5p": {"electrons_per_atom": 6.0, "centre_eV": -8.6, "lower_mark_eV": -8.9, "upper_mark_eV": -8.3}, "Te 5s": {"electrons_per_atom": 1.8, "centre_eV": -10.09, "lower_mark_eV": -11.4, "upper_mark_eV": -8.0}, "Te 5p": {"electrons_per_atom": 4.8, "centre_eV": -1.38, "lower_mark_eV": -3.7, "upper_mark_eV": -0.2}, "S 3p": {"electrons_per_atom": 4.9, "centre_eV": -2.06, "lower_mark_eV": -5.3, "upper_mark_eV": -0.3}}, "shares_within_0.3_eV_of_the_valence_band_top_percent": {"Te 5p": 77, "S 3p": 17, "the rest": 5}, "shares_within_0.3_eV_of_the_conduction_band_bottom_percent": {"Te 5p": 81, "Te 5s": 9, "the rest": 9}, "shares_of_the_highest_filled_state_percent": {"Te 5p": 96, "S 3p": 1, "the rest": 3}, "shares_of_the_lowest_empty_state_percent": {"Te 5p": 75, "Te 5s": 11, "the rest": 14}}, "structure": {"cell": {"a": 9.977, "c": 6.621}, "sites": [["Cs", "3f", 0.2862, 0, 0], ["Cs", "3g", 0.6699, 0, 0.5], ["Te", "4h", "1/3", "2/3", 0.2105], ["S", "2e", 0, 0, 0.3395]], "relaxed_in": "r²SCAN+rVV10", "starting_structure": "a calculated one, made by putting other elements into a structure from the Materials Project or the Crystallography Open Database and relaxing it with the learned potential PET-OMat"}, "ground_state": {"method": "r²SCAN+rVV10", "program": "our DFT code", "energy_above_hull_meV_per_atom": 41, "magnetic_order": "none"}, "notes_on_the_results": {"notes": ["The highest energy at which Cs 5p holds most of the states is −8.09 eV, and the next band begins 4.05 eV above that."]}, "run_times": {"this_property": ["Our DFT code, r²SCAN+rVV10 single point with density of states (12 atoms, 80 k-points, 441-point k-mesh for the density of states): 45 s on 16 vCPUs (Intel Xeon)."]}}